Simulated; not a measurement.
{"formula": "CaScB4", "space_group": "P6/mmm", "property": "Bader charges", "method": {"name": "r²SCAN, with Bader's analysis of the density", "program": "our DFT code", "known_error": "In our tests on over 100 crystals, our DFT code's and VASP's mean charges of an element differed by 0.01 e in the median, and by about 0.3 e at most, in perchlorates, where our DFT code's match a calculation with all the electrons."}, "notes": ["A Bader charge is not an oxidation state: in a salt it's usually smaller, and in an alloy it also counts how the atoms share the space.", "Our own script averages the atoms' charges, and gives any maximum of the density on a bond between two like atoms of a non-metal or metalloid to those atoms.", "Electrons between the atoms, as in an electride, count as an atom's unless the density has a maximum there."], "structure": {"cell": {"a": 3.188, "c": 7.55}, "sites": [["Ca", "1a", 0, 0, 0], ["Sc", "1b", 0, 0, 0.5], ["B", "4h", "1/3", "2/3", 0.2724]], "relaxed_in": "r²SCAN", "starting_structure": "a calculated one from the Open Quantum Materials Database"}, "values": {"mean_charges_e": {"Ca": 1.31, "Sc": 1.64, "B": -0.74}, "mean_basin_volumes_Å3": {"Ca": 11.9, "Sc": 9.2, "B": 11.3}}, "ground_state": {"method": "r²SCAN", "program": "our DFT code", "energy_above_hull_meV_per_atom": 77, "magnetic_order": "none"}, "run_times": {"this_property": ["Our DFT code, r²SCAN single point with Bader charges (6 atoms, 1,792 k-points): 9 s on 4 vCPUs (Intel Xeon)."]}}